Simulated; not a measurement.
{"formula": "La2Ir3AgAs4", "space_group": "P-4m2", "property": "orbital make-up of the electronic states", "method": {"name": "r²SCAN, with Löwdin's projections of the states", "program": "our DFT code", "known_error": "In our tests on 61 crystals, our DFT code and VASP agreed within 0.05 eV on a centre and 1 point on a share nine times in ten, but another choice of orbitals often changes a share by 10 to 60% of itself, and typically moves a centre by 0.1 eV, or by 0.3 for an early metal's d and 0.7 for a metal's p."}, "notes": ["Our DFT code projects the states on free atoms' orbitals, made orthogonal by Löwdin's method, and our own script averages over energy, so counts and shares are approximate.", "A shell's centre is the mean energy of the middle 80% of its filled states, over all its element's atoms, and its marks are the means around their 10% and 90% points. Its count includes its share of the bonds, so a formally empty shell has one too.", "Energies are from the Fermi level, and states are counted down to −12 eV, or −17 for La 5d, As 4s and As 4p. A shell may have gaps between its marks, so its centre is a mean and needn't be a level. Weight in a distant band can pull a mark far out, and the centre too.", "Densities of states are of both spins, and are converged to about 5%, except beside narrow peaks and in dips. Those at the Fermi level are averaged over about 0.1 eV, so beside a steep edge they take in its tail.", "The rest of the states lies in shells that aren't named, such as most elements' outer s, or in no orbital, as between the atoms. Most metals' empty p shells aren't projected on, so their neighbours' counts and shares take in part of that weight.", "The d shell of La is wide enough to take in part of the neighbours' states, so its weight in the filled states and at the Fermi level can be too high.", "The f shell of La is empty in the free atom, so its count is mixed in from other states, and its weight in the filled states and at the Fermi level depends much on the projection.", "These states are calculated without spin–orbit coupling, which would split Ir 5d."], "caution": "The crystal's structure or ground state is in some doubt; see the notes after the results.", "structure": {"cell": {"a": 4.419, "c": 9.92}, "sites": [["La", "2g", 0, 0.5, 0.256], ["Ir", "1a", 0, 0, 0], ["Ir", "2g", 0, 0.5, 0.6106], ["Ag", "1b", 0.5, 0.5, 0], ["As", "1c", 0.5, 0.5, 0.5], ["As", "1d", 0, 0, 0.5], ["As", "2g", 0, 0.5, 0.8588]], "relaxed_in": "r²SCAN", "starting_structure": "a calculated one from the Alexandria database"}, "values": {"filled_shells": {"La 5d": {"electrons_per_atom": 2.2, "centre_eV": -2.9, "lower_mark_eV": null, "upper_mark_eV": -0.5}, "La 4f": {"electrons_per_atom": 0.2, "centre_eV": -1.82, "lower_mark_eV": -5.3, "upper_mark_eV": -0.2}, "Ir 5d": {"electrons_per_atom": 8.0, "centre_eV": -2.99, "lower_mark_eV": -5.6, "upper_mark_eV": -1.0}, "Ag 4d": {"electrons_per_atom": 9.7, "centre_eV": -5.53, "lower_mark_eV": -6.4, "upper_mark_eV": -3.7}, "As 4s": {"electrons_per_atom": 1.6, "centre_eV": -12.0, "lower_mark_eV": -13.1, "upper_mark_eV": -6.7}, "As 4p": {"electrons_per_atom": 3.5, "centre_eV": -4.41, "lower_mark_eV": -6.7, "upper_mark_eV": -1.1}}, "states_at_the_fermi_level_per_eV_per_atom": 0.46, "mean_states_per_eV_per_atom_in_ranges_from_the_fermi_level": {"−1.5 to 0 eV": 0.6, "−0.3 to 0 eV": 0.48, "0 to 0.3 eV": 0.44, "0 to 1.5 eV": 0.32}, "shares_at_the_fermi_level_percent": {"Ir 5d": 41, "As 4p": 24, "La 5d": 16, "La 4f": 4, "As 4s": 4, "Ag 4d": 2, "the rest": 8}, "states_at_the_fermi_level_per_eV_per_atom_of_its_element": {"La 5d": 0.37, "La 4f": 0.1, "Ir 5d": 0.63, "Ag 4d": 0.11, "As 4s": 0.048, "As 4p": 0.27}}, "ground_state": {"method": "r²SCAN", "program": "our DFT code", "energy_above_hull_meV_per_atom": 78, "magnetic_order": "antiferromagnetic", "kind_of_order_is_decided_in_this_method": false}, "notes_on_the_results": {"notes": ["Part of La 5d lies far down, among the s bands, which pull its lower mark down to −9.1 eV, so that isn't given as a value.", "Within 1.5 eV of the Fermi level the density of states, per eV and atom and averaged over about 0.1 eV, is highest (0.77) at −1.10 eV. It stays above half of that from −2.93 to +0.23 eV, which reaches beyond those 1.5 eV. Within 1.5 eV of the Fermi level it is lowest (0.24) at +0.75 eV.", "The remaining notes are on the crystal's structure and ground state.", "The magnetic order is undecided, since the lowest states are too close to rank with confidence. Only some starts reach its moments, and DFT often gives such a metal moments that the real one lacks, so this one's may not be real."]}, "run_times": {"this_property": ["Our DFT code, r²SCAN single point with density of states (20 atoms, 192 k-points, 900-point k-mesh for the density of states, spin-polarised): 2.4 min on 16 vCPUs (AMD EPYC)."]}}